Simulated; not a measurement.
{"formula": "LaCePr2N4", "space_group": "P2/m", "property": "magnetic ground state among collinear orders", "method": {"name": "r²SCAN", "program": "our DFT code", "known_error": "On compounds of Ce, Yb and the actinides in our tests, it told rightly whether a magnet has a net moment or is an antiferromagnet in 29 of 41, and gave moments to 30 of 43 that have no magnetic order. Its competing phases and elements may have used any of our builds. Put on one zero, their energies agreed within 0.13 meV per atom in nine of ten, but about one magnetic run in fifty ended in another state."}, "notes": ["The moments are spins alone, and a site's is that within a sphere whose radius is about 0.4 of its atom's shortest bond.", "The polarisation is averaged over about 0.1 eV.", "Pr is calculated as trivalent, with its 4f electrons held in the core, so their moment and levels are left out. Its PAW file is pslibrary's, regenerated with an added f projector that was set by agreement with VASP.", "r²SCAN leaves the 4f electron of trivalent Ce at the Fermi level, which can make an insulator a metal. A partly filled 4f shell has several states in r²SCAN, and a calculation can end in one that is up to 0.1 eV per atom above the lowest.", "r²SCAN can give a metal moments that are too large, or that the real one lacks, and can choose the wrong order.", "The moment on Ce is the spin alone, without the orbital moment, which opposes the spin and is usually larger."], "caution": "Some of these results are doubtful; see the notes after them.", "structure": {"cell": {"a": 6.355, "b": 3.675, "c": 6.365, "beta": 109.35}, "sites": [["La", "1a", 0, 0, 0], ["Ce", "1f", 0, 0.5, 0.5], ["Pr", "1e", 0.5, 0.5, 0], ["Pr", "1g", 0.5, 0, 0.5], ["N", "2m", 0.2416, 0, 0.74], ["N", "2n", 0.2444, 0.5, 0.2583]], "relaxed_in": "r²SCAN", "starting_structure": "a calculated one from the Alexandria database"}, "values": {"magnetic_order_without_the_4f_moments_of_Pr": "ferromagnetic", "kind_of_order_is_decided_in_this_method": false, "net_moment_without_the_4f_moments_of_Pr_μB_per_formula_unit": 0.56, "magnetisation_without_the_4f_moments_of_Pr_T": 0.047, "site_moments_without_the_4f_moments_of_Pr_μB": {"Ce": 0.48}, "spin_polarisation_at_fermi_level_percent_without_the_4f_moments_of_Pr": 74, "list_of_orders": [{"order": "spins opposed in none of the Ce–Ce pairs at 3.67 Å and all at 6.36 Å", "energy_meV_per_magnetic_atom": -3.8}, {"order": "parallel spins", "energy_meV_per_magnetic_atom": 0}, {"order": "spins opposed in none of the Ce–Ce pairs at 3.67 Å and half at 6.36 Å", "energy_meV_per_magnetic_atom": 2.2}, {"order": "spins opposed in all of the Ce–Ce pairs at 3.67 Å and all at 6.36 Å", "energy_meV_per_magnetic_atom": 7.1}]}, "ground_state": {"method": "r²SCAN", "program": "our DFT code", "energy_above_hull_meV_per_atom": 13}, "notes_on_the_results": {"notes": ["By their coarse meshes of k-points, the list's energies can be several meV off.", "The magnetic order is undecided, since the lowest states are too close to rank with confidence. One of them has opposed spins and no net moment, and the values are for another.", "This is the lowest state found from ten collinear starts. The list's distances and energies, per Ce, are from rougher runs with fewer k-points, on the structure relaxed from parallel spins. With the full k-points, and relaxed only where that promised a gain, the best other state lies 0.2 meV per Ce higher. The list leaves out further states, from +8.4 up."]}}